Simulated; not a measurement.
{"formula": "YRh", "space_group": "Pm-3m", "property": "relaxed structure and ground state", "method": {"name": "PBE", "program": "VASP 6.6.1", "in_general": "The crystal is relaxed with density functional theory in VASP, a plane-wave PAW code, using PBE, a GGA functional, with spin. DFT starts from a learned potential's guess (PET-MAD or PET-OMat) where that lies near the starting structure, and from the starting structure too where the guess goes far. A few collinear magnetic orders are tried wherever a moment survives, and the relaxation keeps the starting symmetry unless such an order lowers it. All this is at 0 K, for perfectly ordered crystals, without zero-point energy, spin–orbit coupling, a Hubbard U or long-range dispersion forces. VASP gives the energies, forces and stresses, and our own optimiser moves the atoms and the cell, with the stress corrected for the finite cutoff."}, "values": {"volume_Å3_per_atom": 20.25, "density_g_per_cm3": 7.87, "formation_energy_eV_per_atom": -0.831, "band_gap_eV": 0.0, "magnetic_order": "none"}, "structure": {"cell": {"a": 3.434}, "sites": [["Y", "1a", 0, 0, 0], ["Rh", "1b", 0.5, 0.5, 0.5]], "relaxed_in": "PBE", "starting_structure": "a measured one from the Crystallography Open Database", "before_relaxation": {"space_group": "Pm-3m", "cell": {"a": 3.407}, "sites": [["Y", "1a", 0, 0, 0], ["Rh", "1b", 0.5, 0.5, 0.5]]}}, "measured": ["Measured at an unlisted temperature: a = 3.407 Å (Dwight et al., Acta Crystallographica 18, 835, 1965; COD 2310893). The relaxed volume is 2.4% larger."], "notes_on_the_results": {"notes": ["Relaxed YRh: space group Pm-3m, 2 atoms in the primitive cell, 20.25 Å³ per atom, 7.87 g/cm³", "Neighbours: Y has 8 Rh at 2.97 Å and 6 Y at 3.43 Å. Rh has 8 Y at 2.97 Å and 6 Rh at 3.43 Å.", "Formation energy: −0.831 eV per atom, from hcp Y (space group P6_3/mmc) and fcc Rh (space group Fm-3m).", "Magnetism: no moments. No lower state came from starting with parallel spins. The first, coarse run had moments, which died in the relaxation.", "Band gap (PBE): none, so it is a metal. The density of states at the Fermi level, averaged over about 0.1 eV, is 0.48 per eV per atom."]}, "run_times": {"this_calculation": ["VASP, PBE single point, 3 runs (2 atoms, light settings): from 8 s (11×11×11 k-mesh) to 15 s (108 k-points, spin-polarised) on 16 vCPUs (AMD EPYC), summing to 34 s.", "The learned potential PET-OMat, finite-difference Hessian to precondition DFT's relaxation, 3 runs (2 atoms): 7 to 11 s each on 4 vCPUs (Intel Xeon), summing to 28 s.", "VASP, PBE relaxation, 3 runs (2 atoms, 2 steps): from 24 s (1,372 k-points, spin-polarised) to 30 s (2,916 k-points) on 16 vCPUs, summing to 83 s.", "VASP, PBE single point with band energies (2 atoms, 1,024 k-points, bands at 118 k-points): 20 s on 16 vCPUs (AMD EPYC).", "Together these used 38 vCPU-minutes."]}}